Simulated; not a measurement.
{"formula": "Sr2InNbO6", "space_group": "P2_1/c", "property": "relaxed structure and formation energy", "method": {"name": "r²SCAN", "program": "dft", "known_error": "On oxides and halides in our tests, it missed measured formation enthalpies by 0.07 eV per atom and volumes by 1% on average. Its competing phases and elements may have used any of our builds. Put on one zero, their energies agreed within 0.13 meV per atom in nine of ten, but about one magnetic run in fifty ended in another state."}, "notes": ["A learned potential took the relaxation's first steps, and DFT finished it. No distortion of lower symmetry was looked for, except any that an order of spins or orbitals brings, so the crystal may be unstable against one.", "The hull is built from a list of measured and predicted phases of these elements, in the same method. Most of those were relaxed by a learned potential and then loosely by DFT, which in a few left the potential's cell as it was.", "In our tests the cohesive energies of 22 transition metals missed by 0.4 eV per atom on average, and a compound carries its elements' errors in proportion.", "A label such as O1 counts that element's sites, in the structure's order.", "In a wide-gap oxide of Ti, V, Nb, Ta, Mo or W, the gap in r²SCAN is typically 0 to 15% below the measured edge of absorption, by our tests."], "caution": "Some of these results are doubtful; see the notes after them.", "values": {"formation_energy_eV_per_atom": -2.899, "energy_above_hull_meV_per_atom": 0, "cohesive_energy_eV_per_atom": 5.85, "band_gap_eV": 4.22, "gap_is_direct": false, "least_direct_gap_eV": 4.37, "density_g_per_cm3": 5.92, "volume_Å3_per_atom": 13.43, "magnetic_order": "none", "dimensions_of_bonding": 3, "is_polar": false, "nearest_neighbours_Å": {"Nb–O": 1.99, "In–O": 2.15, "Sr–O": 2.52}, "neighbours": {"Sr": "10 O at 2.52 to 3.24 Å [2 more O at 3.38 to 3.40 Å]", "In": "6 O (2 at 2.15 and 4 at 2.16 Å) [InO₆ octahedron]", "Nb": "6 O at 1.99 Å [NbO₆ octahedron]", "O1": "1 Nb at 1.99 Å, 1 In at 2.16 Å (Nb–O–In 158°) and 3 Sr (1 at 2.54, 1 at 2.78 and 1 at 2.86 Å)", "O2": "1 Nb at 1.99 Å, 1 In at 2.16 Å (Nb–O–In 157°) and 3 Sr (1 at 2.54, 1 at 2.77 and 1 at 2.86 Å)", "O3": "1 Nb at 1.99 Å, 1 In at 2.15 Å (Nb–O–In 157°) and 4 Sr (2 at 2.52 to 2.65 and 2 at 3.18 to 3.24 Å)"}, "shortest_distances_of_other_pairs_Å": {"Sr–In": 3.38, "Sr–Nb": 3.39}, "lowest_mixture_of_other_formulas": [{"formula": "Sr5Nb4O15", "space_group": "P-3c1", "share_of_atoms": 0.4, "formation_energy_eV_per_atom": -3.215, "structure_is_from": "the Materials Project"}, {"formula": "SrIn2O4", "space_group": "Pnma", "share_of_atoms": 0.35, "formation_energy_eV_per_atom": -2.242, "structure_is_from": "the Materials Project"}, {"formula": "Sr4Nb2O9", "space_group": "P6_3/m", "share_of_atoms": 0.25, "formation_energy_eV_per_atom": -3.182, "structure_is_from": "the Materials Project"}], "energy_above_that_mixture_meV_per_atom": -33}, "measured": ["Measured at an unlisted temperature: a = 5.735 Å, b = 5.742 Å, c = 9.933 Å and β = 125.26° (Journal of Solid State Chemistry 179, 551, 2006; COD 1528928). The relaxed volume is 0.6% larger. In the measured cell, the relaxed fractional coordinates put every atom within 0.06 Å of its measured place.", "Measured: volume 13.35 Å³/atom (diffraction)."], "structure": {"cell": {"a": 5.734, "b": 5.769, "c": 9.947, "beta": 125.29}, "sites": [["Sr", "4e", 0.2435, 0.0303, 0.7496], ["In", "2a", 0, 0, 0], ["Nb", "2d", 0.5, 0, 0.5], ["O", "4e", 0.1909, 0.206, 0.4646], ["O", "4e", 0.2579, 0.7257, 0.4623], ["O", "4e", 0.33, 0.0162, 0.2605]], "relaxed_in": "r²SCAN", "before_relaxation": {"source": "a measured one from the Crystallography Open Database", "space_group": "P2_1/c", "cell": {"a": 5.735, "b": 5.742, "c": 9.933, "beta": 125.26}, "sites": [["Sr", "4e", 0.2468, 0.0214, 0.7514], ["In", "2a", 0, 0, 0], ["Nb", "2d", 0.5, 0, 0.5], ["O", "4e", 0.1906, 0.2121, 0.4663], ["O", "4e", 0.2542, 0.7243, 0.4663], ["O", "4e", 0.328, 0.0134, 0.2606]]}}, "notes_on_the_results": {"notes": ["Through its 10 O, Sr shares faces with 2 Sr, 2 In and 2 Nb, edges with 4 Sr, 2 In and 2 Nb, and corners with 8 Sr. Through its 6 O, In shares faces with 4 Sr, edges with 4 Sr, and corners with 6 Nb. Through its 6 O, Nb shares faces with 4 Sr, edges with 4 Sr, and corners with 6 In.", "The formation energy is relative to fcc Sr (ferromagnetic in r²SCAN, unlike the real metal; the moments lower that metal by about 8 meV per Sr atom), tetragonal In, bcc Nb and O₂ molecules.", "Learned potentials relaxed some other structures of this formula and put them higher, and DFT didn't calculate them, so one may still be lower. The nearest is in space group Fm-3m, and is estimated to lie about 40 meV per atom higher.", "The relaxed crystal is itself among the listed phases, one from the Materials Project, and the Materials Project or the COD lists a sample in its space group.", "No moments survive from a start with parallel spins.", "The band gap is indirect, from a point near k = (0.29, 0.27, −0.33) to Γ. The least direct gap lies at Γ. Here k is in the reciprocal axes of the conventional cell."]}, "run_times": {"relaxation_and_ground_state": ["r²SCAN single point (20 atoms, 36 k-points, spin-polarised): 13 s on 4 vCPUs (AMD EPYC).", "r²SCAN single point (20 atoms, 150 k-points): 30 s on 16 vCPUs (Intel Xeon).", "r²SCAN relaxation (20 atoms, 36 k-points, 4 steps): 9 s on 16 vCPUs (Intel Xeon).", "r²SCAN single point with band energies, 2 runs (20 atoms, 36 k-points): 14 s (bands at 97 k-points) and 16 s (bands at 45 k-points) on 16 vCPUs (Intel Xeon).", "r²SCAN single point with band energies (20 atoms, 36 k-points, bands at 15 k-points): 10 s on 4 vCPUs (AMD EPYC).", "Together these used 20 vCPU-minutes."]}}